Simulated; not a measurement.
{"formula": "C34H28O2", "space_group": "P-1", "property": "effective masses", "method": {"name": "r²SCAN+rVV10 without spin–orbit coupling or phonons, as the bare bands' conductivity masses, averaged over each edge's carriers at 300 K", "program": "The DFT code and BoltzTraP2 26.3.1"}, "notes": ["A carrier's mass is the harmonic mean over directions.", "The distance to the next band is the least at one k-point, among the states within 0.1 eV of the edge.", "A density-of-states mass gives the effective density of states at 300 K, and can lie under the conductivity mass where a band isn't parabolic.", "Values are capped at 50 mₑ. A heavier mass is only rough, and the interpolation's noise can make it far too light.", "Coordinates of k are in the reciprocal axes of the conventional cell.", "The remaining notes are on the crystal's structure and ground state.", "In a crystal of molecules, the gap in r²SCAN+rVV10 was typically 35 to 45% narrower than by G₀W₀ in our tests."], "caution": "Some of these results are doubtful; see the notes after them.", "structure": {"cell": {"a": 8.275, "b": 8.663, "c": 9.392, "alpha": 108.98, "beta": 95.84, "gamma": 109.03}, "sites": [["C", "2i", 0.0048, 0.4597, 0.3446], ["C", "2i", 0.0729, 0.4241, 0.5849], ["C", "2i", 0.0778, 0.3837, 0.4296], ["C", "2i", 0.0833, 0.1159, 0.8824], ["C", "2i", 0.1319, 0.298, 0.9451], ["C", "2i", 0.1962, 0.0399, 0.9215], ["C", "2i", 0.2707, 0.0359, 0.5468], ["C", "2i", 0.2768, 0.9549, 0.395], ["C", "2i", 0.2957, 0.4044, 0.0457], ["C", "2i", 0.3603, 0.1453, 0.0225], ["C", "2i", 0.3766, 0.2133, 0.6302], ["C", "2i", 0.3865, 0.05, 0.3231], ["C", "2i", 0.3838, 0.9552, 0.1591], ["C", "2i", 0.4092, 0.328, 0.0832], ["C", "2i", 0.4797, 0.0606, 0.0696], ["C", "2i", 0.4875, 0.3087, 0.5604], ["C", "2i", 0.4923, 0.228, 0.4076], ["H", "2i", 0.009, 0.4289, 0.2237], ["H", "2i", 0.044, 0.9679, 0.1957], ["H", "2i", 0.0416, 0.3565, 0.917], ["H", "2i", 0.1291, 0.364, 0.6507], ["H", "2i", 0.1396, 0.2939, 0.3756], ["H", "2i", 0.1546, 0.8973, 0.8754], ["H", "2i", 0.1853, 0.9607, 0.6012], ["H", "2i", 0.1975, 0.8163, 0.3297], ["H", "2i", 0.334, 0.5464, 0.0932], ["H", "2i", 0.3733, 0.275, 0.75], ["H", "2i", 0.3973, 0.8343, 0.8562], ["H", "2i", 0.4181, 0.6955, 0.6431], ["H", "2i", 0.4278, 0.5541, 0.3749], ["H", "2i", 0.4615, 0.5892, 0.8411], ["O", "2i", 0.2972, 0.797, 0.0929]], "relaxed_in": "r²SCAN+rVV10", "starting_structure": "a measured one from the Crystallography Open Database"}, "values": {"electron_mass_mₑ": 7.5, "electron_masses_by_direction_mₑ": {"at 21° from [101]": 3.3, "at 9° from [1−1−1]": 18, "at 12° from [110]": 28}, "electron_density_of_states_mass_mₑ": 8.0, "effective_density_of_conduction_states_at_300_K_per_cm3": 5.7e+20, "conduction_bottom_at": "zone-boundary point k = (0, 0, 0.5)", "distance_to_the_next_conduction_band_eV": 0.17, "hole_mass_mₑ": 25, "hole_masses_by_direction_mₑ": {"at 13° from c": 17, "at 19° from [1−1−1]": 24, "at 21° from the normal to the bc plane": "over 50"}, "hole_density_of_states_mass_mₑ": 10, "effective_density_of_valence_states_at_300_K_per_cm3": 8.3e+20, "valence_top_at": "zone-boundary point k = (0, 0.5, −0.5)", "distance_to_the_next_valence_band_eV": 0.11}, "ground_state": {"method": "r²SCAN+rVV10", "program": "dft", "energy_above_hull_meV_per_atom": 169, "magnetic_order": "none"}, "notes_on_the_results": {"notes": ["Holes, whose edge lies at the zone-boundary point k = (0, 0.5, −0.5): 16.6 mₑ at 13° from c, 24.0 at 19° from [1−1−1] and 55 at 21° from the normal to the bc plane, with a harmonic mean of 25.0. Their density-of-states mass, with all bands and valleys, is 10.3 mₑ. At the edge's own wavevector, the next band lies 0.16 eV lower. Among the states within 0.1 eV of the edge, that vertical distance falls to about 0.11 eV.", "HSE06 puts the valence top at zone-boundary point k = (0, 0, 0.5), so the holes' masses may differ from these.", "The remaining notes are on the crystal's structure and ground state.", "Its volume ends 5% smaller than in the measured structure from which it began. The calculation leaves out thermal and zero-point expansion."], "on_the_method": {"known_error": "We have no test on crystals of molecules or on bands as narrow as its electrons' and holes', whose masses depend strongly on the functional, and whose real carriers often hop as small polarons."}}, "run_times": {"this_property": ["r²SCAN+rVV10 single point with band energies, 4 runs (64 atoms, 3×3×3 k-mesh): from 11 s (bands at 51 k-points) to 91 s (bands at 320 k-points) on 16 vCPUs, summing to 4.3 min.", "BoltzTraP2, band interpolation and Boltzmann transport (64 atoms, 7 bands, 313 irreducible k-points): 4 s on 4 vCPUs (AMD EPYC).", "Together these used 69 vCPU-minutes."]}}